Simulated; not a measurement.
{"formula": "Bi2O2Se", "space_group": "I4/mmm", "property": "the electronic and static permittivities, Born charges and optical vibrations at Γ", "method": {"name": "the dielectric response, starting from the crystal as relaxed in revPBE", "program": "our DFT code", "run_in": "revPBE", "as_run": ["Our DFT code calculated the response to a field and the vibrations at Γ by perturbation theory in revPBE, for the relaxed crystal."], "by_quantity": ["birefringence: revPBE, of the electrons alone, at long wavelengths; in size", "refractive index: revPBE, of the electrons alone, at long wavelengths"], "in_general": "Perturbation theory gives the electronic permittivity and, except in most magnets, the Born charges. Where it can't take the ground state's functional, another stands in. Harmonic vibrations give the ions' part. Against measurements, r²SCAN's electronic permittivity was typically 5% off (HSE06's 2%), at worst 31% high or 66% low, and the top frequency 3%. Across 120 crystals, r²SCAN's static permittivity was typically 4% off below 20, and 21% above. Our DFT code gives the electrons' response and force constants. A repeat uses VASP. Our own scripts take slopes where runs give only forces or Berry phases, impose symmetry and sum rules, find the modes, and apply Gonze and Lee's formulas."}, "notes": ["Our DFT code calculated the response to a field and the vibrations at Γ by perturbation theory in revPBE, for the relaxed crystal."], "caution": "Some of these results are doubtful; see the notes after them.", "structure": {"cell": {"a": 3.95, "c": 12.524}, "sites": [["Bi", "4e", 0, 0, 0.3521], ["O", "4d", 0, 0.5, 0.25], ["Se", "2a", 0, 0, 0]], "relaxed_in": "revPBE", "starting_structure": "a calculated one from the Materials Project"}, "values": {"electronic_permittivity": 12.58, "static_permittivity": null, "refractive_index": 3.547, "birefringence": 0.495, "lowest_optical_vibration_at_Γ_in_cm⁻¹": -26, "highest_vibration_at_Γ_without_the_longitudinal_shift_in_cm⁻¹": 406, "highest_vibration_at_Γ_with_the_longitudinal_shift_in_cm⁻¹": 471}, "notes_on_the_results": {"notes": ["Electronic permittivity ε∞, with the ions held: 13.72 in the plane of a and b and 10.30 along c, with a mean of 12.58. Well below the gap and above the vibrations, the mean gives a refractive index of 3.547, and the birefringence is 0.495, with the lower index for a field along c. In revPBE, whose gaps are usually too narrow, the least direct gap is only 1.27 eV, and spin–orbit coupling is left out, so the index and the figures that follow from it may be far off.", "Born charges in e, as means over directions: Bi +5.90, O −3.92, Se −3.96 (principal values −4.34, −4.34 and −3.19).", "The static permittivity is too unsure to count as a result. A vibration at Γ is imaginary, at 26i cm⁻¹, so in revPBE the crystal would distort, unless zero-point motion or heat holds it. The ions' response holds only at a minimum. Moving the atoms along the vibration at 26i cm⁻¹ would lower the space group to Imm2 or Fmm2, or further, depending on how its components are combined. From the electrons and the real vibrations alone, the static permittivity would be 29.2 in the plane of a and b and 245 along c, with a mean of 101.", "Optical vibrations at Γ, without the longitudinal shift, in cm⁻¹: 26i* (×2), 36*, 58 (×2), 153, 240* (×2), 332, 361*, 406 (×2). Those marked * are infrared-active. The lowest one's kinetic energy is 80% Se and 18% Bi, and the highest one's 100% O. With the field that a long polar wave brings, the highest frequency in any direction is 471 cm⁻¹, and that vibration's kinetic energy is 93% O."], "on_the_method": {"caveats": ["In revPBE, whose gaps are usually too narrow, the least direct gap is only 1.27 eV, and spin–orbit coupling is left out, so the index and the figures that follow from it may be far off.", "The static permittivity is too unsure to count as a result. A vibration at Γ is imaginary, at 26i cm⁻¹, so in revPBE the crystal would distort, unless zero-point motion or heat holds it."]}}, "run_times": {"this_calculation": ["Our DFT code, revPBE DFPT Γ-point phonons, permittivity and Born charges with their ground state (5 atoms, 243 k-points, 864-point k-mesh for the field's response in a reduced basis, 2,048-point k-mesh for the sum of the electric susceptibility): 78 s on 4 vCPUs (AMD EPYC).", "Our DFT code, revPBE DFPT Γ-point phonons with their ground state (5 atoms, 972 k-points): 52 s on 16 vCPUs (Intel Xeon).", "Together these used 19 vCPU-minutes."]}}